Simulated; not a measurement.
{"formula": "AgInSe2", "space_group": "I-42d", "property": "the electronic and static permittivities, Born charges and optical vibrations at Γ", "method": {"name": "the dielectric response, starting from the crystal as relaxed in HSE06+D3", "program": "our DFT code", "as_run": ["Our DFT code calculated the response to a field and the vibrations at Γ by perturbation theory in HSE06+D3, for the relaxed crystal. The force constants come from a coarser k-mesh than usual, and are corrected by the change that r²SCAN shows between the two."], "in_general": "Perturbation theory gives the electronic permittivity and, except in most magnets, the Born charges. Where it can't take the ground state's functional, another stands in. Harmonic vibrations give the ions' part. Against measurements, r²SCAN's electronic permittivity was typically 5% off (HSE06's 2%), at worst 31% high or 66% low, and the top frequency 3%. Across 120 crystals, r²SCAN's static permittivity was typically 4% off below 20, and 21% above. Our DFT code gives the electrons' response and force constants. A repeat uses VASP. Our own scripts take slopes where runs give only forces or Berry phases, impose symmetry and sum rules, find the modes, and apply Gonze and Lee's formulas."}, "notes": ["Our DFT code calculated the response to a field and the vibrations at Γ by perturbation theory in HSE06+D3, for the relaxed crystal. The force constants come from a coarser k-mesh than usual, and are corrected by the change that r²SCAN shows between the two."], "caution": "Some of these results are doubtful; see the notes after them.", "values": {"electronic_permittivity": null, "static_permittivity": null, "refractive_index": null, "birefringence": null, "lowest_optical_vibration_at_Γ_in_cm⁻¹": null, "highest_vibration_at_Γ_without_the_longitudinal_shift_in_cm⁻¹": null, "highest_vibration_at_Γ_with_the_longitudinal_shift_in_cm⁻¹": null}, "structure": {"cell": {"a": 6.075, "c": 11.679}, "sites": [["Ag", "4a", 0, 0, 0], ["In", "4b", 0, 0, 0.5], ["Se", "8d", 0.2566, 0.25, 0.125]], "relaxed_in": "HSE06+D3", "starting_structure": "a measured one from the Crystallography Open Database"}, "notes_on_the_results": {"notes": ["This tool's values are printed only as calculated, and are too unsure to count as results. The response to a field didn't converge with the k-points of our usual mesh, and no finer one was run.", "Electronic permittivity ε∞, with the ions held: 6.73 in the plane of a and b and 6.68 along c, with a mean of 6.71. Well below the gap and above the vibrations, the mean gives a refractive index of 2.591, and the birefringence is 0.009, with the lower index for a field along c.", "Born charges in e, as means over directions: Ag +1.21, In +2.82, Se −2.01 (principal values −2.74, −1.81 and −1.49).", "Static permittivity, with the ions free and the cell held: 9.06 in the plane of a and b and 9.59 along c, with a mean of 9.24. Of the 2.52 that the ions add to the mean, 0.80 comes from the vibration at 210 cm⁻¹ (kinetic energy 52% Se and 47% In), 0.54 from that at 154 cm⁻¹ (67% Se and 27% Ag) and 0.40 from that at 164 cm⁻¹ (68% Se and 29% Ag). The lowest vibration that adds 0.1 or more is at 120 cm⁻¹ (58% Ag, 28% In and 14% Se), and adds 0.17. The polar vibrations' mean frequency, weighted by what each adds and taken over inverse squares, is 177 cm⁻¹. That leaves out those under 120 cm⁻¹, which together add only 0.07.", "Optical vibrations at Γ, without the longitudinal shift, in cm⁻¹: 22* (×2), 46*, 54, 64* (×2), 120* (×2), 135, 154*, 157, 164* (×2), 176, 202, 210* (×2), 216, 222*, 225* (×2). Those marked * are infrared-active. The lowest one's kinetic energy is 62% Ag and 29% Se, and the highest one's 68% Se and 32% In. With the field that a long polar wave brings, the highest frequency in any direction is 243 cm⁻¹."], "on_the_method": {"caveats": ["This tool's values are printed only as calculated, and are too unsure to count as results."]}}, "run_times": {"this_calculation": ["Our DFT code, HSE06+D3 DFPT Γ-point phonons with their ground state (8 atoms, 32 k-points): 6.4 min on 16 vCPUs (AMD EPYC).", "Our DFT code, r²SCAN DFPT Γ-point phonons with their ground state (8 atoms, 32 k-points): 4.4 min on 4 vCPUs (Intel Xeon).", "Our DFT code, r²SCAN DFPT Γ-point phonons with their ground state (8 atoms, 200 k-points): 3.3 min on 16 vCPUs (AMD EPYC).", "Our DFT code, HSE06 single point (8 atoms, 36 k-points): 32 s on 16 vCPUs (AMD EPYC).", "Our DFT code, HSE06 DFPT permittivity and Born charges with their ground state (8 atoms, 36 k-points): 9.4 min on 16 vCPUs (AMD EPYC).", "Together these used 5.5 vCPU-hours."]}}